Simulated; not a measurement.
{"formula": "SrAu10Al2", "space_group": "Fmmm", "property": "electric field gradients and quadrupole couplings", "method": {"name": "r²SCAN", "program": "dft", "known_error": "These runs use's own PAW data, which differ from the ground state's."}, "notes": ["The gradients are for atoms at rest. Vzz is the tensor's principal value of largest size. A coupling is the size of eQVzz/h, for the isotope's tabulated quadrupole moment Q (Stone, IAEA, INDC(NDS)-0833, 2021). A site's number counts its element's sites in the structure's order.", "Spin–orbit coupling is left out, which can move the gradients at and beside Au. In our tests it moved some heavy elements' by next to nothing, and Bi's in Bi₂Se₃ by over half."], "caution": "Some of these results are doubtful; see the notes after them.", "values": {"sites": {"Sr": {"Vzz_1e21_V_per_m2": 3.75, "asymmetry": 0.08, "isotope": "87Sr", "quadrupole_coupling_size_MHz": 27.6, "highest_NQR_line_MHz": 4.6}, "Au1": {"Vzz_1e21_V_per_m2": 23.4, "asymmetry": 0.67, "Vzz_axis": "at 70° to its shortest bond (to Au)", "isotope": "197Au", "quadrupole_coupling_size_MHz": 309, "highest_NQR_line_MHz": 166}, "Au2": {"Vzz_1e21_V_per_m2": -13.0, "asymmetry": 0.7, "Vzz_axis": "at 39° to its shortest bond (to Al)", "isotope": "197Au", "quadrupole_coupling_size_MHz": 171, "highest_NQR_line_MHz": 92.5}, "Au3": {"Vzz_1e21_V_per_m2": 14.6, "asymmetry": 0.49, "Vzz_axis": "at 80° to its shortest bond (to Al)", "isotope": "197Au", "quadrupole_coupling_size_MHz": 193, "highest_NQR_line_MHz": 100}, "Al": {"Vzz_1e21_V_per_m2": 0.47, "asymmetry": 0.8, "isotope": "27Al", "quadrupole_coupling_size_MHz": 1.68, "highest_NQR_line_MHz": 0.459}}}, "structure": {"cell": {"a": 5.529, "b": 12.328, "c": 14.498}, "sites": [["Sr", "4a", 0, 0, 0], ["Au", "8e", 0.25, 0.25, 0], ["Au", "16m", 0, 0.1141, 0.3746], ["Au", "16m", 0, 0.159, 0.1704], ["Al", "8d", 0.25, 0, 0.25]], "relaxed_in": "r²SCAN", "starting_structure": "a calculated one from the Alexandria database"}, "ground_state": {"method": "r²SCAN", "program": "dft", "energy_above_hull_meV_per_atom": 4, "magnetic_order": "none"}, "notes_on_the_results": {"notes": ["By Löwdin's projections in the DFT code, Au1's d orbitals hold 9.74 electrons, and dxy + dx²−y² − (dxz + dyz)/2 − dz² is −0.01, with z along the axis of Vzz; Au2's d orbitals hold 9.71 electrons, and dxy + dx²−y² − (dxz + dyz)/2 − dz² is +0.05, with z along the axis of Vzz; Au3's d orbitals hold 9.72 electrons, and dxy + dx²−y² − (dxz + dyz)/2 − dz² is −0.05, with z along the axis of Vzz. These counts move charge from anions to cations, so they compare only between sites with like neighbours, and to about 0.03 electron. A positive imbalance makes Vzz more positive, but uneven p orbitals, which aren't counted, often outweigh it.", "The gradient at Au1, Au2 and Au3 is less sure than the known error says. Those of linear gold(I) were 11 to 38% too small, and those of square-planar gold(III) up to 1.9 mm/s off, most of all where the measured one is near zero.", "At Sr and Al, a coarser mesh of k-points may change the gradient by up to a quarter, or by 0.04 × 10²¹ V/m² where it is small.", "Where the asymmetry is near 1, Vzz's sign and axis say little."]}, "run_times": {"this_property": ["r²SCAN single point with electric field gradients (13 atoms, 864 k-points): 2.5 min on 4 vCPUs (Intel Xeon).", "r²SCAN single point with electric field gradients on a coarser k-mesh as a check (13 atoms, 384 k-points): 51 s on 4 vCPUs (Intel Xeon).", "r²SCAN single point (13 atoms, 384 k-points): 16 s on 16 vCPUs (AMD EPYC).", "Together these used 18 vCPU-minutes."]}}